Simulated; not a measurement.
{"formula": "Li2SiO3", "space_group": "Cmc2_1", "property": "effective masses", "method": {"name": "r²SCAN without spin–orbit coupling or phonons, as the bare bands' conductivity masses, averaged over each edge's carriers at 300 K", "program": "The DFT code and BoltzTraP2 26.3.1", "known_error": "In our tests against HSE06 with spin–orbit coupling, r²SCAN's mean masses were 8% off for the electrons of 12 semiconductors and 13% off for the holes of nine, which were mostly too light."}, "notes": ["A carrier's mass is the harmonic mean over directions.", "The distance to the next band is the least at one k-point, among the states within 0.1 eV of the edge.", "Coordinates of k are in the reciprocal axes of the conventional cell.", "The remaining notes are on the crystal's structure and ground state.", "The gap in r²SCAN is typically 20 to 30% too narrow, by our tests."], "structure": {"cell": {"a": 9.353, "b": 5.364, "c": 4.665}, "sites": [["Li", "8b", 0.1741, 0.1562, 0], ["Si", "4a", 0, 0.3281, 0.4959], ["O", "4a", 0, 0.3845, 0.8503], ["O", "8b", 0.1452, 0.1901, 0.4128]], "relaxed_in": "r²SCAN", "starting_structure": "a measured one from the Crystallography Open Database"}, "values": {"electron_mass_mₑ": 0.57, "electron_masses_by_direction_mₑ": {"along c": 0.52, "along b": 0.56, "along a": 0.63}, "electron_density_of_states_mass_mₑ": 0.56, "effective_density_of_conduction_states_at_300_K_per_cm3": 1.1e+19, "conduction_bottom_at": "Γ", "distance_to_the_next_conduction_band_eV": 3.42, "hole_mass_mₑ": 2.7, "hole_masses_by_direction_mₑ": {"along c": 2.2, "along a": 2.7, "along b": 3.7}, "hole_density_of_states_mass_mₑ": 4.8, "effective_density_of_valence_states_at_300_K_per_cm3": 2.6e+20, "valence_top_at": "zone-boundary point k = (0, 0, 0.5)", "distance_to_the_next_valence_band_eV": 0.0}, "ground_state": {"method": "r²SCAN", "program": "dft", "energy_above_hull_meV_per_atom": 0, "magnetic_order": "none"}, "notes_on_the_results": {"notes": ["Two bands meet at the valence top."]}, "run_times": {"this_property": ["r²SCAN single point with band energies, 2 runs (12 atoms, 96 k-points): 6 s (bands at 1 k-point) and 10 s (bands at 92 k-points) on 4 vCPUs (Intel Xeon).", "r²SCAN single point with band energies, 4 runs (12 atoms, 96 k-points): from 7 s to 10 s (both of those: bands at 320 k-points) on 16 vCPUs (AMD EPYC), summing to 34 s.", "BoltzTraP2, band interpolation and Boltzmann transport (12 atoms, 3 bands, 579 irreducible k-points): 5 s on 4 vCPUs (AMD EPYC).", "Together these used 10 vCPU-minutes."]}}